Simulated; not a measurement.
{"formula": "Cu2MgSnS4", "space_group": "I-42m", "property": "point defect", "of": {"defect": "Zn on Cu's site"}, "method": {"name": "r²SCAN supercell at one k-point, searched from several starting structures in PBEsol, corrected for its size, and set against HSE06's band edges", "program": "VASP 6.6.1, with our DFT code for the band edges and the permittivity, and pydefect 0.10.1 for the correction"}, "notes": ["Charges from +1 to −1 were calculated, in a supercell of 48 atoms whose images lie 10.3 Å apart. There, at one mean-value k-point, away from Γ, VASP relaxed ten defect structures with PBEsol, and then, with r²SCAN, the best at each charge that the defect held. A relaxation stops, often at its first step in the second functional, once it is predicted to gain under 4 meV more in the first or 8 meV in the second, and that gain is counted. One that runs out of steps may have up to 50 meV left. The size correction (after Kumagai and Oba) uses a static permittivity of 9.9 to 10.2 by axis.", "Only the nearest neighbours are listed, so longer bonds may be left out.", "The remaining notes are on the crystal's structure and ground state.", "r²SCAN puts Cu's and Ag's filled d levels too high, so such a compound's gap is typically 0.6 to 1.1 eV too narrow, and can close."], "caution": "Some of these results are doubtful; see the notes after them.", "values": {"host_band_gap_eV": 1.48, "stable_charges": [1, 0], "further_charges_may_be_stable": true, "transition_levels": [{"charges": "+1/0", "above_valence_band_eV": null, "below_conduction_band_eV": null}], "formation_energy_with_fermi_level_at_valence_band_top_eV": {"+1": -0.35, "0": null}, "formation_energy_with_fermi_level_in_mid_gap_eV": 0.39, "growth_for_these_energies": {"favours_the_defect": "most", "chemical_potentials_from_elements_at_0_K_eV": {"Zn": -1.13, "Cu": 0.0}, "in_equilibrium_with": ["the phases into which the crystal would decompose, in its place", "solid SnS from the Materials Project", "solid Cu₃SnS₄ from Alexandria", "solid ZnS from the Materials Project"]}}, "structure": {"cell": {"a": 5.523, "c": 10.813}, "sites": [["Cu", "4d", 0, 0.5, 0.25], ["Mg", "2a", 0, 0, 0], ["Sn", "2b", 0, 0, 0.5], ["S", "8i", 0.2484, 0.2484, 0.3641]], "relaxed_in": "r²SCAN", "starting_structure": "a calculated one, made by putting other elements into a structure from the Materials Project or the Crystallography Open Database and relaxing it with the learned potential PET-OMat"}, "ground_state": {"method": "r²SCAN", "program": "our DFT code", "energy_above_hull_meV_per_atom": 19, "magnetic_order": "none"}, "notes_on_the_results": {"notes": ["Aligned by the mean electrostatic potential, HSE06's valence-band top lies 0.73 eV below r²SCAN's, and its conduction-band bottom 0.11 eV above r²SCAN's, whose gap is 0.64 eV with the supercell's settings. These values leave out spin–orbit coupling, which narrows the ground state's gap by 0.03 eV. Unless it is said below, a deep level stays put while those edges move, so its depth changes by that edge's shift.", "The level (+1/0) isn't settled: at a charge of 0, the search for a trapped electron found only one that has at most a quarter of its orbital on any one atom, and whose depth this method can't give. It isn't known whether the defect can turn negative.", "At a charge of +1, it has 4 S at 2.36 Å, where Cu had 4 S at 2.31 Å.", "These energies put the crystal 19 meV per atom above its competing phases of other formulas, which is within the functional's error, so it is taken as level with them, which narrows the chemical potentials' range or fixes them.", "At a charge of −1 the extra electrons spread widely from each of the search's usual starting structures that settled in PBEsol, whose conduction band lies too low. So three distorted starting structures were relaxed again at a k-point where that band lies 0.28 eV higher. None gave a settled structure with those electrons localised in the gap. A DX centre isn't ruled out.", "These further numbers aren't settled. By r²SCAN's own states, at +1, 0 and −1, (+1/0) lies 0.26 eV inside the conduction band. A carrier in a wide orbital is counted from its band edge there, and moves with it from r²SCAN to HSE06. The energy of an electron in a wide orbital depends on the cell. At its one k-point, the perfect crystal's lowest empty level lies 0.64 eV above the conduction-band bottom. At a charge of 0 the search for a trapped electron found one that is bound by 0.04 eV, but only 24% of it lies on its leading atom. The distortion that traps the electron costs 0.42 eV, so that its light would peak at 1.02 eV.", "These numbers aren't settled, and are only for information. With the Fermi level at the valence-band top, the formation energy came out at 1.10 eV or less at a charge of 0. A bound isn't a run's energy, but that of the next charge with a weakly bound carrier added.", "With the Fermi level at the valence-band top, the formation energy is 3.32 eV at a charge of −1. By these runs that charge is never stable, and in a larger cell the defect may not keep it.", "With the Fermi level less than 0.35 eV above the valence-band top its energy is below zero, so it would form until it had pushed the Fermi level back."], "on_the_method": {"known_error": "Twenty donors' levels were 0.15 eV from measured ones on average, but the seven deeper than 0.1 eV were 0.4 off and the worst 1.4; formation energies were 0.5 eV off for Schottky and Frenkel pairs, nearly all in halides, and a like calculation of neutral oxygen vacancies was 0.8 eV off."}}, "run_times": {"this_property": ["Our DFT code, HSE06 single point with band energies (8 atoms, 5×5×5 k-mesh, bands at 1 k-point): 47 s on 16 vCPUs (AMD EPYC).", "Our DFT code, r²SCAN single point with band energies (8 atoms, 147 k-points, bands at 4 k-points): 9 s on 4 vCPUs (AMD EPYC).", "Our DFT code, r²SCAN DFPT Γ-point phonons, permittivity and Born charges with their ground state (8 atoms, 245 k-points, 980-point k-mesh for the density and further k-points of its own for the field's response): 80 s on 16 vCPUs (AMD EPYC).", "pydefect, finite-size charge corrections, 12 runs: 2 to 3 s each on 4 vCPUs (Intel Xeon), summing to 25 s.", "Its runs, timed or not, include those on the perfect crystal, and any on an element, but not those behind its hull of competing phases."]}}